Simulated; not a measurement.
{"subject": "Diffusion of one Pt adatom at a close-packed step of Rh(100)", "series": ["Adatoms at a close-packed step of Rh(100), in which the adatom changes", "Pt adatoms at a close-packed step of metals' fcc (100) faces, in which the substrate's metal changes"], "substrate": "The cell has Rh₈₀ and one adatom, in 10.69 × 12.25 Å at 84°, and is 23.4 Å high. It was cut from the fcc crystal (a = 3.780 Å in PBEsol), with close-packed rows along x, and its lowest 40 atoms are held. The slab is the vicinal (9 1 1) face, whose straight steps have no kinks and lie only four or five rows apart. The clean slab was relaxed in each semilocal method, also from one random shake, which found nothing lower by over 0.02 eV. No other reconstruction was tried, whatever the real face does.", "method": {"PBEsol": "Plane-wave PAW in the DFT code, with a cutoff of 420 eV (the middle of a smooth one), 3 × 3 k-points centred on Γ, Gaussian smearing of 0.15 eV extrapolated to zero, and a dipole correction. Sites and saddles were run without spin, unless a test of each found a lower magnetic state. Each site and saddle is converged to 0.03 eV/Å on DFT's own forces, and each saddle's DFT curvature along its path is negative or nearly zero, unless a doubt says otherwise. Forces had an SCF tolerance of 1e-6 eV an atom, which is looser than the default. Each energy had the default, and the program's search for lower electronic states. In a magnetic slab that search keeps the order of the slab's moments.", "r²SCAN+rVV10": "Converged in the same way at its own lattice constant (+0.2%), with a cutoff of 570 eV. Its points began at PBEsol's, and it had no search of its own for other sites or paths.", "RPBE": "Converged in the same way at its own lattice constant (+1.9%), with a cutoff of 420 eV. Its points began at PBEsol's, and it had no search of its own for other sites or paths.", "search": "The learned potential PET-MAD-S v1.6.0, corrected to this case's 27 PBEsol points, proposed the structures. From 23 unlike places it found 5 sites and traced 5 paths between sites, and 3 exchanges with one surface atom, of which DFT followed the lowest if it came within about 0.6 eV of the hops. Every energy here is DFT's, but which sites a saddle joins, and the stability of each point in other directions, rest on that corrected potential.", "left_out": "The energies have no zero-point or thermal part, and no spin–orbit coupling. The cell is neutral, and the surface has no defects but those named."}, "known_errors": ["Against 5 measured barriers along steps, r²SCAN+rVV10's median error is 35% (0.27 eV), and against 10 measured Ehrlich–Schwoebel barriers it is 0.15 eV (120% of their mean size), with 0.68 eV the worst. PBEsol's are 39% and 136%, and RPBE's 30% and 98%. Always guessing the median measured value would err by 18% and 0.05 eV (44%), so both miss our marks. It was noticed afterwards that one measured descent probably counts from a trap at the step's brink. Counted so, r²SCAN+rVV10's median error falls to 0.10 eV (85%), which still misses. Real steps have kinks, at which descent can be easier. On flat faces, mostly of metals, r²SCAN+rVV10's barriers have a median error of 26% against 87 measurements, which misses our mark of 20%.", "Against 26 measured adsorption energies of metal atoms, nearly all on metals, r²SCAN+rVV10's median error is 26% (0.53 eV; always guessing the measured median gives 15%), and it binds too strongly in 21. That misses our mark of 10%.", "A harder search from other starts, begun on another potential, was made for 7 random cases of this sort (1 slower one had not ended, and may do worse). It changed none of 27 barriers by over 0.03 eV, and 1 more had a value in only one of the searches. Rearranged structures are only met by chance, and it met one over 0.1 eV below the usual search's lowest in none of those cases.", "In 4 random cases at steps, one more layer with a finer k-mesh and more vacuum changed barriers by a mean of 0.02 eV (4% of their mean size) and at most 0.05 eV, and adsorption energies by a mean of 0.01 eV (1% or less of their mean size) and at most 0.01 eV. It changed one case's Ehrlich–Schwoebel barriers by more, from +0.09 to -0.06 eV by a hop, and from -0.07 to -0.16 by exchange. Wider terraces weren't tried. "], "meanings": "An adsorption energy is from the clean slab and the free atom, and is negative where the atom binds. The terrace's hop runs along the step, between the first and second rows behind the edge's own. A barrier for descending counts from the lowest site at the brink, or from the terrace's if the brink has none. An Ehrlich–Schwoebel barrier is the descent's saddle less that of the terrace's hop. In an exchange the adatom takes the place of an atom of the edge, and pushes it out to the step's foot. Exchange on the terrace and along the foot isn't covered, though on some (100) faces it is the terrace's easier move.", "doubts": ["Some of these results are doubtful; see the notes after them."], "energies_eV": {"barrier for hopping on the terrace": {"PBEsol": 1.094, "r²SCAN+rVV10": 1.046, "RPBE": 0.92}, "barrier for hopping along the step's foot": {"PBEsol": 0.71, "r²SCAN+rVV10": 0.675, "RPBE": 0.591}, "barrier for descending by a hop": {"PBEsol": 1.308, "r²SCAN+rVV10": 1.287, "RPBE": 1.042}, "Ehrlich–Schwoebel barrier, by a hop": {"PBEsol": 0.234, "r²SCAN+rVV10": 0.3, "RPBE": 0.14}, "barrier for descending by exchange": {"PBEsol": 1.299, "r²SCAN+rVV10": 1.15, "RPBE": 1.137}, "Ehrlich–Schwoebel barrier, by exchange": {"PBEsol": 0.225, "r²SCAN+rVV10": 0.163, "RPBE": 0.235}, "energy at the step's foot, from the terrace": {"PBEsol": -0.433, "r²SCAN+rVV10": -0.383, "RPBE": -0.265}, "adsorption energy at the step's foot": {"PBEsol": -6.429, "r²SCAN+rVV10": -6.145, "RPBE": -4.96}}, "agreement_between_methods": ["The barrier for hopping along the step's foot spans 0.119 eV among these 3 methods, or 18% of their mean size.", "The adsorption energy at the step's foot spans 1.469 eV among these 3 methods, or 25% of their mean size.", "Of descent by a hop and descent by exchange, descent by a hop is lower in RPBE, while descent by exchange is lower in r²SCAN+rVV10, while the two lie within 0.02 eV in PBEsol.", "They agree on the sign of each energy that more than one of them gives."], "rates_per_second": {"about": "At 25, 100, 250 and 400 °C, for crossing one copy of that saddle from the site that its barrier counts from, by transition-state theory with no tunnelling or recrossing. Every method takes PBEsol's prefactors, which treat the adatom alone, on a held slab, as a quantum harmonic oscillator. The prefactors haven't been checked against measurements, and an error of 0.1 eV in a barrier changes a rate 49-fold at 25 °C and 5.6-fold at 400 °C.", "hopping on the terrace": {"prefactor": "2.2e12, 2.2e12, 2.2e12, 2.2e12 (from vibrations of 2.6, 2.7 and 4.0 THz at the site, and 3.0 and 4.2 THz across the saddle)", "PBEsol": "7.0e-7, 3.7e-3, 6.3e1, 1.4e4", "r²SCAN+rVV10": "4.6e-6, 1.6e-2, 1.8e2, 3.2e4", "RPBE": "6.1e-4, 8.2e-1, 3.0e3, 2.8e5", "fastest_over_slowest": "8.7e2, 2.2e2, 47, 20"}, "hopping along the step's foot": {"prefactor": "3.3e12, 3.3e12, 3.3e12, 3.3e12 (from vibrations of 2.7, 3.0 and 4.0 THz at the site, and 2.4 and 4.3 THz across the saddle)", "PBEsol": "3.3e0, 8.5e2, 4.7e5, 1.6e7", "r²SCAN+rVV10": "1.3e1, 2.5e3, 1.0e6, 2.9e7", "RPBE": "3.4e2, 3.4e4, 6.6e6, 1.2e8", "fastest_over_slowest": "1.0e2, 40, 14, 7.8"}, "descending by a hop": {"prefactor": "2.3e12, 2.3e12, 2.3e12, 2.3e12 (from vibrations of 2.5, 2.6 and 4.0 THz at the site, and 2.6 and 4.4 THz across the saddle)", "PBEsol": "1.8e-10, 5.0e-6, 5.8e-1, 3.7e2", "r²SCAN+rVV10": "4.1e-10, 9.6e-6, 9.2e-1, 5.3e2", "RPBE": "5.6e-6, 2.0e-2, 2.1e2, 3.7e4", "fastest_over_slowest": "3.1e4, 3.9e3, 3.7e2, 98"}, "descending by exchange": {"prefactor": "2.2e12, 2.2e12, 2.2e12, 2.2e12 (assumed to be that for hopping on the terrace, so these rates may be tenfold off or more)", "PBEsol": "2.4e-10, 6.2e-6, 6.7e-1, 4.1e2", "r²SCAN+rVV10": "8.0e-8, 6.4e-4, 1.8e1, 5.4e3", "RPBE": "1.3e-7, 9.6e-4, 2.4e1, 6.7e3", "fastest_over_slowest": "5.5e2, 1.5e2, 36, 16"}}, "sites_and_saddles_in_PBEsol": {"terrace site": {"nearest_neighbours_A": "4 Rh at 2.57", "distance_beyond_the_edge's_row_A": -3.94, "height_over_the_edge's_row_A": 1.79, "most_displaced_atom_of_the_slab": "Rh, by 0.05 Å", "adatom's_Bader_charge_e": -0.25, "adatom's_Hirshfeld_moment_muB": 0.0, "change_in_the_work_function_eV": -0.1, "atoms_around_the_adatom_A": "Pt 0.00 0.00 0.00; Rh 1.37 1.58 -1.49; Rh -1.37 1.58 -1.49; Rh -1.37 -1.09 -1.88; Rh 1.37 -1.10 -1.88; Rh 0.00 0.50 -3.50"}, "saddle on the terrace": {"energy_over_the_terrace_site_eV": 1.094, "nearest_neighbours_A": "2 Rh at 2.41", "distance_beyond_the_edge's_row_A": -3.96, "height_over_the_edge's_row_A": 1.98, "most_displaced_atom_of_the_slab": "Rh, by 0.16 Å", "adatom's_Bader_charge_e": -0.24, "adatom's_Hirshfeld_moment_muB": 0.0, "change_in_the_work_function_eV": -0.1, "adatom's_rough_share_of_the_motion_along_the_path": 0.96, "atoms_around_the_adatom_A": "Pt 0.00 0.00 0.00; Rh 0.00 -1.17 -2.11; Rh 0.00 1.76 -1.65; Rh -2.67 -1.03 -2.07; Rh 2.67 -1.03 -2.07; Rh -2.67 1.62 -1.68; Rh 2.68 1.62 -1.68; Rh 1.33 0.55 -3.67; Rh -1.33 0.55 -3.67"}, "site at the brink": {"energy_over_the_terrace_site_eV": 0.019, "nearest_neighbours_A": "2 Rh at 2.56, 2 Rh at 2.58", "distance_beyond_the_edge's_row_A": -1.29, "height_over_the_edge's_row_A": 1.77, "most_displaced_atom_of_the_slab": "Rh, by 0.05 Å", "adatom's_Bader_charge_e": -0.27, "adatom's_Hirshfeld_moment_muB": 0.0, "change_in_the_work_function_eV": -0.08, "atoms_around_the_adatom_A": "Pt 0.00 0.00 0.00; Rh 1.37 -1.09 -1.87; Rh -1.37 -1.09 -1.87; Rh -1.37 1.57 -1.53; Rh 1.37 1.56 -1.53; Rh 0.00 0.52 -3.51"}, "saddle of the descent by a hop": {"energy_over_the_terrace_site_eV": 1.328, "nearest_neighbours_A": "2 Rh at 2.42", "distance_beyond_the_edge's_row_A": 1.0, "height_over_the_edge's_row_A": 1.77, "most_displaced_atom_of_the_slab": "Rh, by 0.10 Å", "adatom's_Bader_charge_e": -0.24, "adatom's_Hirshfeld_moment_muB": 0.0, "change_in_the_work_function_eV": -0.05, "adatom's_rough_share_of_the_motion_along_the_path": 0.99, "atoms_around_the_adatom_A": "Pt 0.00 0.00 0.00; Rh 1.41 -0.68 -1.84; Rh -1.41 -0.68 -1.85; Rh 0.00 0.95 -3.36; Rh 1.35 -3.31 -2.26; Rh -1.35 -3.31 -2.26; Rh 0.00 -1.73 -3.86"}, "saddle of the descent by exchange": {"energy_over_the_terrace_site_eV": 1.318, "nearest_neighbours_A": "1 Rh at 2.43, 1 Rh at 2.44, 1 Rh at 2.49, 1 Rh at 2.84", "distance_beyond_the_edge's_row_A": -0.83, "height_over_the_edge's_row_A": 1.3, "most_displaced_atom_of_the_slab": "Rh, by 1.20 Å, with its neighbours 1 Rh at 2.44, 1 Pt at 2.44, 1 Rh at 2.55, 1 Rh at 2.63 Å", "adatom's_Bader_charge_e": -0.27, "adatom's_Hirshfeld_moment_muB": 0.0, "change_in_the_work_function_eV": 0.02, "adatom's_rough_share_of_the_motion_along_the_path": 0.43, "atoms_around_the_adatom_A": "Pt 0.00 0.00 0.00; Rh -0.86 -1.69 -1.52; Rh -1.07 2.09 -0.67; Rh 1.95 1.05 -1.14; Rh 1.83 -1.59 -1.47; Rh 0.50 0.00 -3.09; Rh 0.49 2.66 -2.61; Rh -2.15 0.01 -3.09; Rh -3.45 1.09 -1.14; Rh -3.51 -1.58 -1.52"}, "site at the step's foot": {"energy_over_the_terrace_site_eV": -0.433, "nearest_neighbours_A": "2 Rh at 2.57, 2 Rh at 2.61, 1 Rh at 2.66", "distance_beyond_the_edge's_row_A": 2.68, "height_over_the_edge's_row_A": -0.01, "most_displaced_atom_of_the_slab": "Rh, by 0.06 Å", "adatom's_Bader_charge_e": -0.26, "adatom's_Hirshfeld_moment_muB": 0.0, "change_in_the_work_function_eV": 0.0, "atoms_around_the_adatom_A": "Pt 0.00 0.00 0.00; Rh 1.38 -1.02 -1.91; Rh -1.38 -1.02 -1.91; Rh 1.36 1.64 -1.51; Rh -1.36 1.64 -1.51; Rh 0.00 -2.64 -0.39; Rh 0.00 0.59 -3.57; Rh 2.68 -2.66 -0.39; Rh -2.68 -2.66 -0.39"}, "saddle along the step's foot": {"energy_over_the_terrace_site_eV": 0.277, "nearest_neighbours_A": "1 Rh at 2.45, 1 Rh at 2.63, 1 Rh at 2.64, 1 Rh at 2.75", "distance_beyond_the_edge's_row_A": 2.4, "height_over_the_edge's_row_A": 0.33, "most_displaced_atom_of_the_slab": "Rh, by 0.18 Å", "adatom's_Bader_charge_e": -0.25, "adatom's_Hirshfeld_moment_muB": 0.0, "change_in_the_work_function_eV": 0.0, "adatom's_rough_share_of_the_motion_along_the_path": 0.95, "atoms_around_the_adatom_A": "Pt 0.00 0.00 0.00; Rh -0.17 -0.72 -2.34; Rh -0.16 1.93 -1.78; Rh 1.17 -2.27 -0.67; Rh -1.47 -2.22 -0.66; Rh 2.53 -0.65 -2.17; Rh -2.86 -0.66 -2.18; Rh 2.51 1.96 -1.83; Rh -2.84 1.95 -1.84; Rh 1.18 0.93 -3.86"}}, "clean_surface": {"work_function_eV": {"PBEsol": 5.1, "r²SCAN+rVV10": 5.05, "RPBE": 4.79}, "largest_Hirshfeld_moment_of_an_atom_muB": {"PBEsol": 0.0, "r²SCAN+rVV10": 0.63, "RPBE": 0.0}}, "free_atom": {"moment_muB": {"PBEsol": 2.0, "r²SCAN+rVV10": 2.0, "RPBE": 2.0}, "has_fractional_occupations_in": ["PBEsol"]}, "notes_on_the_results": {"doubts": ["For the terrace site, saddle on the terrace, site at the brink, saddle of the descent by a hop, saddle of the descent by exchange, site at the step's foot, saddle along the step's foot and clean slab, the program warned in r²SCAN+rVV10 that it couldn't confirm the electronic state as the lowest.", "The clean slab is magnetic in r²SCAN+rVV10 (up to 0.63 μB on an atom), but not in PBEsol and RPBE. That magnetism may be an error of the functional, which its values then carry."]}, "run_times": ["r²SCAN+rVV10 relaxation of a bulk metal in the DFT code (1 atoms): 9 s on 8 vCPUs (AMD EPYC).", "r²SCAN+rVV10 relaxation of a clean slab (80 atoms): 2,379 s on 16 vCPUs (AMD EPYC).", "PBEsol relaxation of a bulk metal in the DFT code (1 atoms): 8 s on 8 vCPUs (AMD EPYC).", "PBEsol relaxation of a clean slab, 2 runs (80 atoms): 96 to 329 s each on 16 vCPUs (AMD EPYC).", "search for sites and paths on the learned potential PET-MAD-S v1.6.0 (81 atoms): 244 s on 8 vCPUs (Intel Xeon).", "PBEsol single points that steer the search in the DFT code, 6 runs (81 atoms): 10 to 24 s each on one H100.", "search for sites and paths on the learned potential PET-MAD-S v1.6.0, corrected to the DFT points so far, 3 runs (81 atoms): 272 to 569 s each on 8 vCPUs (AMD EPYC, Intel Xeon).", "PBEsol points that settle a minimum, and its search for lower states, in the DFT code, 3 runs (81 atoms): 30 to 43 s each on one H100.", "PBEsol points that settle a saddle, and its search for lower states, in the DFT code, 4 runs (81 atoms): 40 to 43 s each on one H100.", "PBEsol single point of a clean slab, with the search for lower states, in the DFT code (80 atoms): 294 s on 16 vCPUs (AMD EPYC).", "PBEsol states of a free atom in the DFT code (1 atoms): 16 s on 8 vCPUs (AMD EPYC).", "PBEsol single points for the adatom's vibrations in the DFT code, 6 runs (81 atoms): 21 to 29 s each on one H100.", "r²SCAN+rVV10 single point of a clean slab, with the search for lower states, in the DFT code (80 atoms): 6,137 s on 16 vCPUs (AMD EPYC).", "r²SCAN+rVV10 states of a free atom in the DFT code (1 atoms): 323 s on 8 vCPUs (AMD EPYC).", "r²SCAN+rVV10 points that settle a minimum, and its search for lower states, in the DFT code, 3 runs (81 atoms): 193 to 198 s each on one H100.", "r²SCAN+rVV10 points that settle a saddle, and its search for lower states, in the DFT code, 4 runs (81 atoms): 146 to 318 s each on one H100.", "RPBE relaxation of a bulk metal in the DFT code (1 atoms): 8 s on 8 vCPUs (AMD EPYC).", "RPBE relaxation of a clean slab, 2 runs (80 atoms): 199 to 441 s each on 16 vCPUs (AMD EPYC).", "RPBE single point of a clean slab, with the search for lower states, in the DFT code (80 atoms): 369 s on 16 vCPUs (AMD EPYC).", "RPBE states of a free atom in the DFT code (1 atoms): 24 s on 8 vCPUs (AMD EPYC).", "RPBE points that settle a minimum, and its search for lower states, in the DFT code, 3 runs (81 atoms): 33 to 36 s each on one H100.", "RPBE points that settle a saddle, and its search for lower states, in the DFT code, 4 runs (81 atoms): 38 to 44 s each on one H100."]}